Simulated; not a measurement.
{"formula": "MgCo2Sn2", "space_group": "Pmmn", "property": "plasma frequency and Fermi velocity", "method": {"name": "r²SCAN", "program": "The DFT code and BoltzTraP2 26.3.1", "known_error": "In our tests on 28 metals, its plasma frequencies missed the measured ones by 13% in the median and were mostly too high, most of all in the magnets Fe and FeSn, at 1.7 and 2.6 times the measured."}, "notes": ["BoltzTraP2 interpolated the bands from 1276 irreducible k-points. The sums over the Fermi surface are at 300 K, without spin–orbit coupling, averaged over magnetic domains. The plasma frequency is Drude's, unscreened. All electrons are taken to have one mean free path λ, which isn't calculated. Correlations that make electrons heavier are left out.", "These are the figures of the magnetic order that is given, and can change much with that order.", "The remaining notes are on the crystal's structure and ground state.", "r²SCAN puts the magnetic metals Cr, Fe and Co too low in energy beside many of their compounds, so one that has been made can seem unstable, most of all where that element is among its competing phases. r²SCAN puts grey tin, the reference for Sn, about 0.1 eV per atom too far below white tin, the metal (against the real difference in Mehl et al., arXiv:2010.07168). So a metal's formation energy can be about 0.1 eV too high for each Sn atom, as our fit to measured intermetallics also finds, with a wide scatter. That changes its energy above the hull only where elemental Sn is a competing phase.", "r²SCAN can give a metal moments that are too large, or that the real one lacks, and can choose the wrong order."], "caution": "The crystal's structure or ground state is in some doubt; see the notes after the results.", "values": {"plasma_frequency_eV": 2.04, "rms_fermi_velocity_1e5_m_per_s": 2.17, "resistivity_times_mean_free_path_1e-16_ohm_m2": 28.5, "lowest_plasma_frequency_eV": 1.92, "highest_plasma_frequency_eV": 2.19, "resistivity_times_mean_free_path_along_best_axis_1e-16_ohm_m2": 25.3, "resistivity_times_mean_free_path_along_worst_axis_1e-16_ohm_m2": 32.1}, "structure": {"origin_choice": 2, "cell": {"a": 4.247, "b": 4.381, "c": 9.273}, "sites": [["Mg", "2a", 0.25, 0.25, 0.1713], ["Co", "2b", 0.25, 0.75, 0.0115], ["Co", "2b", 0.25, 0.75, 0.3357], ["Sn", "2a", 0.25, 0.25, 0.4895], ["Sn", "2a", 0.25, 0.25, 0.835]], "relaxed_in": "r²SCAN", "starting_structure": "a calculated one from the Alexandria database"}, "ground_state": {"method": "r²SCAN", "program": "dft", "energy_above_hull_meV_per_atom": 111, "magnetic_order": "antiferromagnetic"}, "notes_on_the_results": {"notes": ["The plasma frequency is 2.19 eV along a, 2.00 along c and 1.92 along b, with a root mean square of 2.04. On their own k-mesh, these sums have 0.59 states per eV and atom at the Fermi level.", "The resistivity times λ is 25.3 × 10⁻¹⁶ Ω m² along a, 29.0 along b and 32.1 along c, with a harmonic mean of 28.5.", "The remaining notes are on the crystal's structure and ground state.", "In its magnetic order, a distortion strains the crystal by up to 0.8%, which is averaged out in the structure that is given."]}, "run_times": {"this_property": ["r²SCAN single point with band energies, 10 runs (20 atoms, 256 k-points, spin-polarised): from 63 s (bands at 76 k-points) to 3.2 min (bands at 320 k-points) on 16 vCPUs (AMD EPYC), summing to 20 min.", "BoltzTraP2, band interpolation and Boltzmann transport, 4 runs (20 atoms, 18 bands): from 3 s (76 irreducible k-points) to 10 s (1,276 irreducible k-points) on 4 vCPUs (AMD EPYC), summing to 22 s.", "Together these used 5.4 vCPU-hours."]}}